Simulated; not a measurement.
{"material": "amorphous SiO₂/largely crystalline HfO₂ with an oxide layer of 50% Ca and 50% Mg", "family": "dipole layers between amorphous silica and largely crystalline hafnia", "design": {"dopant": "Mg", "codopant": "Ca", "share": 50}, "added_cations_1e14_per_cm2": {"Ca": 3.63, "Mg": 3.63}, "method": "Learned potentials made this structure. NEP89 quenched the two films, and PET-MAD relaxed them, and then, with every mass set to 25 u, melted the middle of the stack at 5000 K, held it at 3200 K for 4.5 ps, cooled it to 1400 K in 9 ps and then to 100 K, and relaxed it. r²SCAN at 500 eV (PAW, Γ point, dipole correction) then relaxed it for up to 12 steps, towards 0.12 eV/Å. Atoms tagged 0 stayed where the potentials put them, and those tagged 2 moved as one body. The undoped stacks' and crystalline oxides' values were calculated beforehand in the DFT code, with the same PAW files. A threshold shift is the vacuum step of a blank, which is the same stack with a layer of HfO₂, less this stack's.", "check_against_measurements": "This method missed its check: for six elements, differences between mean shifts were 0.32 V off, where 0.25 was allowed and predicting no change gives 0.44. That supports a large change's direction, and not its size. The other quantities are unchecked. No measured shift was compared for Ca.", "limits": "There is no silicon channel, gate metal or fixed charge, and the layer was put at the interface by hand. The potentials have no explicit long-range electrostatics. PET-MAD's energies favour large dipoles more than r²SCAN's do, so it probably exaggerates differences between layers. The slab's free faces can set its gap. The melt's height is fixed by an assumed volume for each oxide, which the added thickness mostly repeats.", "note": "This is one small glass. Its step scatters from glass to glass by 0.6 to 1.2 V, depending on the layer, so only the mean of many is a prediction. A state's shares are as the DFT code divides it among the atoms, and another division would give other shares.", "zero_of_the_shifts": "The blank only adds HfO₂ to HfO₂, which should shift nothing, yet its vacuum step lies 0.26 ± 0.05 V from that of the stack with no layer, for an unknown cause. So the zero of these shifts is unsure by about that much, and those from the blank were mostly more negative than the measured ones.", "threshold_shift_of_all_cells_V": {"mean": -0.598, "standard_error": 0.076, "cells": 128, "mean_from_the_stack_with_no_layer": -0.333}, "r2SCAN": {"vacuum_step_hafnia_less_silica_eV": -2.207, "slab_gap_eV": 3.212, "highest_filled_state_shares": {"Si": 0.04, "O": 0.94, "Hf": 0.0, "Mg": 0.0, "Ca": 0.01}, "lowest_empty_state_shares": {"Si": 0.0, "O": 0.4, "Hf": 0.6, "Mg": 0.0, "Ca": 0.0}, "threshold_shift_V": -0.098, "largest_force_left_eV_per_angstrom": 0.074, "dopants": {"Ca": {"effective_coordination_number": 4.37, "oxygen_bond_angstrom": 2.309, "share_of_its_oxygens_on_Si": 0.76, "share_of_its_oxygens_on_Hf": 0.47}, "Mg": {"effective_coordination_number": 4.19, "oxygen_bond_angstrom": 1.998, "share_of_its_oxygens_on_Si": 1.0, "share_of_its_oxygens_on_Hf": 0.0}}, "Si_O_Si_bridges": 37, "oxygens_on_one_Si": 22, "O_O_bonds": 0}, "structure_from_the_learned_potentials": {"cell_angstrom": [10.5, 10.5, 29.0], "elements": "Si O Si Si Si O O Si O O Si O O O O O Si O Si O O O O Si O Si Si O O O O Si O O O Si Si Si O O O Si Si Si Si O Si O O O O O O Si O O Si O O O O O O O O O Si O O Si O O Hf Hf O O O O Hf O Hf O O O O O O O Hf O O O O Hf Hf O O O Hf Hf O O Hf Hf O O O Hf O O O O O O O Hf Hf O Hf O O O O O O O O Hf O Hf O Hf Hf O O Hf O Hf O Hf O Hf Hf O O O Mg Ca O O O Mg Ca Ca Mg Mg O Ca O O", "tags": "0001010000011000011101010110001101000011101101101010110000110100111010112122212111221112112122221221222122112211222122111122111212112112212211111111111111111111", "positions_angstrom": [[4.517, 4.554, 6.488], [3.075, 4.313, 7.182], [4.161, 9.939, 6.506], [5.169, 9.843, 11.142], [8.043, 7.101, 6.571], [4.274, 0.609, 10.537], [4.951, 3.144, 5.832], [3.866, 0.668, 8.986], [1.1, 3.578, 8.849], [8.564, 9.489, 8.937], [5.426, 1.963, 6.849], [7.779, 4.587, 12.258], [7.927, 7.729, 10.795], [9.339, 2.092, 8.577], [1.422, 2.11, 6.741], [8.844, 5.83, 5.975], [1.598, 0.598, 7.322], [8.086, 2.59, 13.994], [5.347, 3.034, 15.465], [6.66, 10.082, 10.565], [9.036, 8.365, 6.633], [5.666, 3.576, 13.898], [6.899, 2.22, 7.415], [6.955, 6.759, 14.73], [2.257, 0.732, 8.8], [4.341, 6.883, 10.906], [8.079, 9.283, 10.462], [7.51, 6.721, 8.069], [4.508, 1.939, 8.203], [8.569, 0.456, 6.68], [5.082, 9.932, 12.736], [0.353, 4.815, 14.683], [5.689, 4.797, 7.595], [0.603, 7.985, 13.07], [2.621, 10.382, 6.286], [6.006, 6.187, 8.368], [9.541, 4.578, 6.69], [8.461, 1.982, 7.196], [9.212, 9.797, 11.49], [5.557, 6.111, 9.931], [10.105, 4.129, 13.392], [9.264, 9.726, 7.47], [7.257, 3.923, 13.745], [1.726, 8.983, 13.634], [1.624, 3.633, 7.296], [0.066, 1.068, 16.463], [9.46, 4.61, 11.996], [5.227, 0.574, 6.034], [7.426, 5.176, 14.793], [0.638, 4.596, 6.431], [10.07, 6.197, 15.284], [5.017, 7.252, 7.647], [10.045, 6.033, 11.651], [0.73, 0.802, 14.989], [9.304, 4.631, 8.324], [4.519, 5.859, 5.498], [5.155, 7.275, 6.02], [0.322, 10.137, 7.514], [0.231, 5.258, 19.346], [9.779, 0.721, 14.189], [6.736, 7.377, 5.636], [7.636, 7.367, 13.414], [4.384, 8.617, 5.599], [4.37, 9.854, 8.145], [2.989, 8.071, 14.071], [9.78, 3.466, 10.822], [9.083, 6.508, 16.498], [8.979, 3.137, 6.174], [2.861, 6.349, 10.932], [10.008, 3.449, 9.209], [6.892, 2.914, 16.195], [1.767, 5.336, 14.153], [3.796, 2.86, 21.982], [2.019, 6.509, 19.214], [9.039, 1.449, 21.497], [3.798, 1.488, 23.457], [2.049, 3.978, 21.68], [3.758, 7.833, 19.865], [0.297, 2.863, 21.978], [7.364, 2.591, 19.851], [5.507, 1.207, 19.418], [2.007, 2.564, 17.896], [5.544, 1.449, 21.496], [3.794, 6.748, 23.428], [1.981, 10.201, 12.616], [0.334, 7.728, 19.846], [0.192, 0.055, 19.272], [2.051, 9.235, 21.668], [5.568, 6.63, 19.404], [7.447, 0.073, 19.27], [7.296, 4.308, 23.501], [0.26, 2.597, 19.799], [3.793, 4.306, 23.502], [0.3, 8.118, 21.948], [5.544, 5.456, 23.066], [9.045, 3.975, 21.686], [0.138, 3.77, 15.896], [3.802, 9.544, 23.486], [9.049, 0.193, 23.074], [3.633, 3.752, 18.057], [5.544, 3.976, 21.69], [0.298, 4.308, 23.495], [7.299, 8.114, 21.953], [7.312, 3.669, 18.085], [0.296, 6.748, 23.42], [5.542, 6.703, 21.474], [5.478, 2.81, 18.21], [9.194, 6.581, 19.383], [5.554, 9.232, 21.671], [2.049, 6.708, 21.47], [4.517, 4.248, 16.265], [3.698, 2.56, 19.845], [7.294, 1.49, 23.458], [0.301, 9.546, 23.486], [0.298, 1.489, 23.448], [9.147, 1.229, 19.455], [3.8, 8.115, 21.95], [7.294, 6.748, 23.429], [8.664, 1.571, 15.686], [7.056, 5.324, 19.196], [7.71, 7.303, 16.114], [9.54, 7.625, 17.62], [9.04, 6.704, 21.471], [7.303, 9.545, 23.492], [7.397, 7.874, 19.654], [5.452, 7.845, 17.816], [2.366, 7.739, 17.671], [2.048, 5.456, 23.059], [5.426, 7.098, 14.995], [7.294, 2.862, 21.983], [2.405, 10.448, 17.759], [7.072, 9.211, 17.794], [9.046, 5.456, 23.061], [5.426, 10.363, 17.808], [8.895, 5.208, 17.501], [5.551, 0.194, 23.075], [2.052, 1.452, 21.495], [0.379, 3.768, 17.895], [9.049, 9.233, 21.669], [2.052, 0.194, 23.072], [3.834, 0.034, 19.812], [2.013, 1.123, 19.355], [3.791, 9.169, 18.276], [2.018, 5.079, 17.626], [1.672, 1.82, 14.248], [4.563, 1.686, 15.386], [1.517, 6.372, 12.344], [3.64, 1.161, 13.438], [1.257, 9.722, 15.083], [7.948, 10.379, 16.459], [8.983, 2.513, 17.793], [6.927, 6.43, 11.708], [0.568, 9.332, 17.294], [0.086, 0.883, 12.095], [4.816, 8.192, 13.521], [9.313, 7.889, 12.34], [4.49, 8.481, 10.557], [3.311, 6.296, 15.543], [3.966, 5.376, 19.215], [5.12, 6.691, 12.307]]}, "structure_after_r2SCAN": {"cell_angstrom": [10.5, 10.5, 29.0], "elements": "Si O Si Si Si O O Si O O Si O O O O O Si O Si O O O O Si O Si Si O O O O Si O O O Si Si Si O O O Si Si Si Si O Si O O O O O O Si O O Si O O O O O O O O O Si O O Si O O Hf Hf O O O O Hf O Hf O O O O O O O Hf O O O O Hf Hf O O O Hf Hf O O Hf Hf O O O Hf O O O O O O O Hf Hf O Hf O O O O O O O O Hf O Hf O Hf Hf O O Hf O Hf O Hf O Hf Hf O O O Mg Ca O O O Mg Ca Ca Mg Mg O Ca O O", "tags": "0001010000011000011101010110001101000011101101101010110000110100111010112122212111221112112122221221222122112211222122111122111212112112212211111111111111111111", "positions_angstrom": [[4.517, 4.554, 6.488], [3.075, 4.313, 7.182], [4.161, 9.939, 6.506], [5.23, 9.77, 11.139], [8.043, 7.101, 6.571], [4.329, 0.539, 10.529], [4.951, 3.144, 5.832], [3.866, 0.668, 8.986], [1.1, 3.578, 8.849], [8.564, 9.489, 8.937], [5.426, 1.963, 6.849], [7.979, 4.502, 12.327], [8.081, 7.664, 10.809], [9.339, 2.092, 8.577], [1.422, 2.11, 6.741], [8.844, 5.83, 5.975], [1.598, 0.598, 7.322], [8.389, 2.478, 14.035], [5.681, 2.856, 15.53], [6.734, 9.991, 10.603], [9.036, 8.365, 6.633], [5.952, 3.413, 13.964], [6.899, 2.22, 7.415], [7.226, 6.644, 14.778], [2.257, 0.732, 8.8], [4.468, 6.806, 10.951], [8.17, 9.226, 10.474], [7.51, 6.721, 8.069], [4.508, 1.939, 8.203], [8.569, 0.456, 6.68], [5.202, 9.838, 12.741], [0.606, 4.708, 14.703], [5.689, 4.797, 7.595], [0.784, 7.935, 13.119], [2.621, 10.382, 6.286], [6.006, 6.187, 8.368], [9.541, 4.578, 6.69], [8.461, 1.982, 7.196], [9.32, 9.746, 11.49], [5.638, 6.073, 9.939], [10.348, 4.054, 13.401], [9.264, 9.726, 7.47], [7.531, 3.796, 13.804], [1.969, 8.875, 13.667], [1.624, 3.633, 7.296], [0.41, 0.978, 16.497], [9.645, 4.547, 12.032], [5.227, 0.574, 6.034], [7.682, 5.057, 14.851], [0.638, 4.596, 6.431], [10.335, 6.081, 15.317], [5.017, 7.252, 7.647], [10.222, 5.971, 11.685], [1.063, 0.71, 15.017], [9.304, 4.631, 8.324], [4.519, 5.859, 5.498], [5.155, 7.275, 6.02], [0.322, 10.137, 7.514], [0.594, 5.101, 19.359], [10.107, 0.61, 14.224], [6.736, 7.377, 5.636], [7.86, 7.256, 13.445], [4.384, 8.617, 5.599], [4.37, 9.854, 8.145], [3.207, 7.919, 14.082], [9.858, 3.432, 10.827], [9.375, 6.4, 16.551], [8.979, 3.137, 6.174], [3.006, 6.236, 11.007], [10.008, 3.449, 9.209], [7.226, 2.767, 16.252], [2.007, 5.246, 14.167], [4.187, 2.68, 22.038], [2.4, 6.352, 19.244], [9.43, 1.269, 21.552], [4.189, 1.308, 23.512], [2.44, 3.798, 21.735], [4.131, 7.684, 19.919], [0.688, 2.683, 22.033], [7.751, 2.437, 19.91], [5.889, 1.037, 19.472], [2.383, 2.411, 17.945], [5.935, 1.269, 21.552], [4.185, 6.568, 23.483], [2.216, 10.101, 12.656], [0.719, 7.567, 19.891], [0.56, -0.088, 19.309], [2.442, 9.055, 21.724], [5.94, 6.478, 19.463], [7.834, -0.085, 19.332], [7.687, 4.128, 23.556], [0.638, 2.443, 19.852], [4.184, 4.126, 23.558], [0.69, 7.938, 22.004], [5.935, 5.276, 23.121], [9.436, 3.795, 21.741], [0.435, 3.663, 15.923], [4.193, 9.364, 23.542], [9.44, 0.013, 23.129], [4.005, 3.598, 18.122], [5.935, 3.796, 21.746], [0.689, 4.128, 23.55], [7.69, 7.934, 22.008], [7.671, 3.518, 18.144], [0.686, 6.568, 23.476], [5.933, 6.523, 21.53], [5.846, 2.641, 18.281], [9.581, 6.446, 19.426], [5.944, 9.052, 21.726], [2.439, 6.528, 21.525], [4.862, 4.072, 16.327], [4.067, 2.399, 19.902], [7.684, 1.31, 23.513], [0.691, 9.366, 23.542], [0.689, 1.309, 23.503], [9.52, 1.09, 19.503], [4.191, 7.935, 22.005], [7.684, 6.568, 23.484], [8.997, 1.448, 15.728], [7.386, 5.151, 19.256], [8.004, 7.193, 16.151], [9.855, 7.523, 17.66], [9.431, 6.524, 21.526], [7.694, 9.365, 23.547], [7.775, 7.708, 19.728], [5.836, 7.692, 17.883], [2.739, 7.587, 17.719], [2.439, 5.276, 23.114], [5.69, 6.972, 15.037], [7.684, 2.682, 22.039], [2.771, 10.296, 17.824], [7.454, 9.056, 17.845], [9.437, 5.276, 23.116], [5.81, 10.212, 17.869], [9.208, 5.107, 17.554], [5.942, 0.014, 23.13], [2.443, 1.272, 21.55], [0.756, 3.608, 17.912], [9.44, 9.053, 21.724], [2.443, 0.014, 23.128], [4.212, -0.125, 19.87], [2.385, 0.97, 19.405], [4.17, 9.023, 18.33], [2.391, 4.922, 17.66], [1.993, 1.755, 14.304], [4.917, 1.497, 15.45], [1.68, 6.301, 12.39], [3.922, 1.087, 13.489], [1.58, 9.631, 15.128], [8.33, 10.244, 16.536], [9.341, 2.385, 17.843], [7.099, 6.345, 11.722], [0.925, 9.211, 17.321], [0.303, 0.716, 12.093], [5.051, 8.095, 13.57], [9.496, 7.834, 12.33], [4.554, 8.404, 10.583], [3.586, 6.122, 15.546], [4.336, 5.23, 19.26], [5.3, 6.625, 12.328]]}, "run_times": ["melt and quench of 2 cells with the learned potential PET-MAD, 64 runs (160 atoms): 2,110 to 10,808 s each on 4 vCPUs (AMD EPYC, Intel Xeon).", "r²SCAN relaxation, 128 runs (160 atoms): 82 to 822 s each on 16 vCPUs (AMD EPYC, Intel Xeon).", "HSE06 single point, 4 runs (160 atoms): 378 to 899 s each on 16 vCPUs (AMD EPYC, Intel Xeon)."]}